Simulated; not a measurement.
{"formula": "Mn3RhN", "space_group": "Pm-3m", "property": "altermagnetism and spin splitting", "method": {"name": "r²SCAN", "program": "dft", "known_error": "Its classing of a given order agreed with a second analysis for all 137 antiferromagnets in our tests, so it is as sure as the calculated order and structure."}, "notes": ["The remaining notes are on the crystal's structure and ground state.", "r²SCAN can give a metal moments that are too large, or that the real one lacks, and can choose the wrong order.", "r²SCAN's large moments on Mn made several metals' volumes over 5% too large in our tests."], "caution": "The crystal's structure or ground state is in some doubt; see the notes after the results.", "values": {"is_altermagnet": false, "largest_spin_moment_within_a_sphere_μB": 3.17}, "structure": {"cell": {"a": 3.927}, "sites": [["Mn", "3c", 0, 0.5, 0.5], ["Rh", "1a", 0, 0, 0], ["N", "1b", 0.5, 0.5, 0.5]], "relaxed_in": "r²SCAN", "starting_structure": "a measured one from the Crystallography Open Database"}, "ground_state": {"method": "r²SCAN", "program": "dft", "energy_above_hull_meV_per_atom": 0, "magnetic_order": "antiferromagnetic"}, "notes_on_the_results": {"notes": ["In the calculated order, spins are opposed in 2/3 of the Mn–Mn pairs at 2.78 Å and in 1/3 at 3.93 Å. The real crystal's pattern can be another.", "It isn't an altermagnet, since a translation takes one spin's atoms to the other's, which makes the two spins' bands the same at every k-point. None of the orders that were searched is one.", "The remaining notes are on the crystal's structure and ground state.", "Learned potentials relaxed some other structures of this formula and put them higher, and DFT didn't calculate them, so one may still be lower.", "In its magnetic order, a distortion strains the crystal by up to 1.2% and shifts atoms by up to 0.06 Å, which is averaged out in the structure that is given."]}}